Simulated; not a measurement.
{"formula": "LiTaO3", "space_group": "Cmcm", "property": "infrared spectrum", "method": {"name": "r²SCAN, from the harmonic vibrations at Γ and the Born charges", "program": "dft", "known_error": "In our tests of r²SCAN on 200 measured infrared and Raman lines of 41 crystals, half of the frequencies were within 1.6% and nine in ten within 7%, soft ones worst, but no intensity was compared with a measurement."}, "notes": ["By symmetry, the optical modes are 7Ag + 7B1g + 4B2g + 6B3g, seen in Raman spectra alone; 9B1u + 10B2u + 8B3u, seen in infrared spectra alone; and 6Au, seen in neither.", "Only a few kinds of bond are examined in naming a mode's motion, so it may also stretch others.", "The lines are at their harmonic, transverse frequencies, and a negative one is imaginary. Stability away from Γ wasn't calculated. Intensities are areas, averaged over directions and for a mole of the formula as it's written. A relative one has the largest as 100, and is null where symmetry forbids the line. Brackets give the direction of the field that is absorbed. Only the main shares of the kinetic energy are given.", "The values leave out spin–orbit coupling.", "The remaining notes are on the crystal's structure and ground state.", "In a wide-gap oxide of Ti, V, Nb, Ta, Mo or W, the gap in r²SCAN is typically 0 to 15% below the measured edge of absorption, by our tests."], "caution": "Some of these results are doubtful; see the notes after them.", "values": {"infrared_active_lines": 27, "strongest_line_cm-1": null, "as_calculated_for_the_unstable_structure": {"strongest_line_cm-1": 9, "its_intensity_km_per_mol": 1330, "total_intensity_km_per_mol": 8739, "highest_polar_longitudinal_frequency_cm-1": 875, "lines": [{"frequency_cm-1": -148, "symmetry": "B1g", "relative_intensity": null, "raman_active": true, "kinetic_energy": "O 95%", "motion": "stretches Li–O"}, {"frequency_cm-1": -115, "symmetry": "B1u (∥ c)", "relative_intensity": 69, "raman_active": false, "kinetic_energy": "O 48%, Li 39%", "motion": "stretches Li–O"}, {"frequency_cm-1": 9, "symmetry": "B3u (∥ a)", "relative_intensity": 100, "raman_active": false, "kinetic_energy": "O 53%, Ta 46%"}, {"frequency_cm-1": 35, "symmetry": "Au", "relative_intensity": null, "raman_active": false, "kinetic_energy": "Ta 100%"}, {"frequency_cm-1": 58, "symmetry": "B1u (∥ c)", "relative_intensity": 6, "raman_active": false, "kinetic_energy": "Ta 90%"}, {"frequency_cm-1": 71, "symmetry": "Au", "relative_intensity": null, "raman_active": false, "kinetic_energy": "Ta 99%"}, {"frequency_cm-1": 98, "symmetry": "B2u (∥ b)", "relative_intensity": 70, "raman_active": false, "kinetic_energy": "Ta 47%, O 42%"}, {"frequency_cm-1": 127, "symmetry": "Au", "relative_intensity": null, "raman_active": false, "kinetic_energy": "O 69%, Ta 31%"}, {"frequency_cm-1": 151, "symmetry": "B3u (∥ a)", "relative_intensity": 5, "raman_active": false, "kinetic_energy": "Li 59%, O 25%, Ta 15%", "motion": "stretches Li–O"}, {"frequency_cm-1": 163, "symmetry": "B1u (∥ c)", "relative_intensity": 2, "raman_active": false, "kinetic_energy": "O 61%, Ta 29%"}, {"frequency_cm-1": 165, "symmetry": "B3g", "relative_intensity": null, "raman_active": true, "kinetic_energy": "Li 91%", "motion": "stretches Li–O"}, {"frequency_cm-1": 172, "symmetry": "B3u (∥ a)", "relative_intensity": 16, "raman_active": false, "kinetic_energy": "Ta 51%, O 30%, Li 19%"}, {"frequency_cm-1": 173, "symmetry": "B2u (∥ b)", "relative_intensity": 19, "raman_active": false, "kinetic_energy": "Ta 50%, O 46%"}, {"frequency_cm-1": 179, "symmetry": "B2u (∥ b)", "relative_intensity": 35, "raman_active": false, "kinetic_energy": "O 44%, Ta 38%, Li 18%"}, {"frequency_cm-1": 179, "symmetry": "B1u (∥ c)", "relative_intensity": 27, "raman_active": false, "kinetic_energy": "Li 44%, O 30%, Ta 27%", "motion": "stretches Li–O"}, {"frequency_cm-1": 197, "symmetry": "B1g", "relative_intensity": null, "raman_active": true, "kinetic_energy": "Li 88%", "motion": "stretches Li–O"}, {"frequency_cm-1": 216, "symmetry": "B1u (∥ c)", "relative_intensity": 0, "raman_active": false, "kinetic_energy": "O 61%, Ta 20%, Li 19%"}, {"frequency_cm-1": 220, "symmetry": "Ag", "relative_intensity": null, "raman_active": true, "kinetic_energy": "Li 91%", "motion": "stretches Li–O"}, {"frequency_cm-1": 223, "symmetry": "B2u (∥ b)", "relative_intensity": 6, "raman_active": false, "kinetic_energy": "O 50%, Li 44%"}, {"frequency_cm-1": 241, "symmetry": "B2u (∥ b)", "relative_intensity": 0, "raman_active": false, "kinetic_energy": "O 47%, Li 41%", "motion": "stretches Li–O"}, {"frequency_cm-1": 241, "symmetry": "B3g", "relative_intensity": null, "raman_active": true, "kinetic_energy": "O 55%, Li 45%"}, {"frequency_cm-1": 242, "symmetry": "B3u (∥ a)", "relative_intensity": 16, "raman_active": false, "kinetic_energy": "O 49%, Li 40%", "motion": "stretches Li–O"}, {"frequency_cm-1": 250, "symmetry": "B1u (∥ c)", "relative_intensity": 0, "raman_active": false, "kinetic_energy": "Li 83%", "motion": "stretches Li–O"}, {"frequency_cm-1": 252, "symmetry": "Ag", "relative_intensity": null, "raman_active": true, "kinetic_energy": "O 73%, Li 27%"}, {"frequency_cm-1": 270, "symmetry": "B1g", "relative_intensity": null, "raman_active": true, "kinetic_energy": "Li 94%", "motion": "stretches Li–O"}, {"frequency_cm-1": 279, "symmetry": "B2g", "relative_intensity": null, "raman_active": true, "kinetic_energy": "O 100%"}, {"frequency_cm-1": 284, "symmetry": "Ag", "relative_intensity": null, "raman_active": true, "kinetic_energy": "Li 70%, O 30%", "motion": "stretches Li–O"}, {"frequency_cm-1": 287, "symmetry": "B3u (∥ a)", "relative_intensity": 2, "raman_active": false, "kinetic_energy": "O 58%, Li 34%"}, {"frequency_cm-1": 292, "symmetry": "B2u (∥ b)", "relative_intensity": 4, "raman_active": false, "kinetic_energy": "Li 55%, O 32%", "motion": "stretches Li–O"}, {"frequency_cm-1": 309, "symmetry": "Au", "relative_intensity": null, "raman_active": false, "kinetic_energy": "Ta 69%, O 31%"}, {"frequency_cm-1": 313, "symmetry": "Ag", "relative_intensity": null, "raman_active": true, "kinetic_energy": "O 93%"}, {"frequency_cm-1": 314, "symmetry": "B3u (∥ a)", "relative_intensity": 11, "raman_active": false, "kinetic_energy": "Ta 58%, O 32%"}, {"frequency_cm-1": 321, "symmetry": "B2u (∥ b)", "relative_intensity": 3, "raman_active": false, "kinetic_energy": "O 77%, Ta 16%"}, {"frequency_cm-1": 332, "symmetry": "B3g", "relative_intensity": null, "raman_active": true, "kinetic_energy": "Li 51%, O 49%"}, {"frequency_cm-1": 340, "symmetry": "B1u (∥ c)", "relative_intensity": 19, "raman_active": false, "kinetic_energy": "O 62%, Ta 37%"}, {"frequency_cm-1": 347, "symmetry": "B1g", "relative_intensity": null, "raman_active": true, "kinetic_energy": "O 97%"}, {"frequency_cm-1": 369, "symmetry": "B3g", "relative_intensity": null, "raman_active": true, "kinetic_energy": "O 94%"}, {"frequency_cm-1": 378, "symmetry": "Ag", "relative_intensity": null, "raman_active": true, "kinetic_energy": "O 99%"}, {"frequency_cm-1": 408, "symmetry": "B3u (∥ a)", "relative_intensity": 2, "raman_active": false, "kinetic_energy": "O 35%, Ta 34%, Li 31%"}, {"frequency_cm-1": 439, "symmetry": "B1g", "relative_intensity": null, "raman_active": true, "kinetic_energy": "O 90%"}, {"frequency_cm-1": 450, "symmetry": "B2u (∥ b)", "relative_intensity": 2, "raman_active": false, "kinetic_energy": "O 69%, Ta 21%"}, {"frequency_cm-1": 468, "symmetry": "B2u (∥ b)", "relative_intensity": 7, "raman_active": false, "kinetic_energy": "O 73%, Ta 21%"}, {"frequency_cm-1": 474, "symmetry": "Ag", "relative_intensity": null, "raman_active": true, "kinetic_energy": "O 96%"}, {"frequency_cm-1": 487, "symmetry": "B3g", "relative_intensity": null, "raman_active": true, "kinetic_energy": "O 96%"}, {"frequency_cm-1": 489, "symmetry": "Au", "relative_intensity": null, "raman_active": false, "kinetic_energy": "O 100%", "motion": "stretches Ta–O"}, {"frequency_cm-1": 500, "symmetry": "Ag", "relative_intensity": null, "raman_active": true, "kinetic_energy": "O 100%"}, {"frequency_cm-1": 529, "symmetry": "B3u (∥ a)", "relative_intensity": 60, "raman_active": false, "kinetic_energy": "O 97%", "motion": "stretches Ta–O"}, {"frequency_cm-1": 546, "symmetry": "B1u (∥ c)", "relative_intensity": 17, "raman_active": false, "kinetic_energy": "O 99%", "motion": "stretches Ta–O"}, {"frequency_cm-1": 548, "symmetry": "Au", "relative_intensity": null, "raman_active": false, "kinetic_energy": "O 99%", "motion": "stretches Ta–O"}, {"frequency_cm-1": 580, "symmetry": "B2u (∥ b)", "relative_intensity": 85, "raman_active": false, "kinetic_energy": "O 98%", "motion": "stretches Ta–O"}, {"frequency_cm-1": 587, "symmetry": "B1u (∥ c)", "relative_intensity": 72, "raman_active": false, "kinetic_energy": "O 99%", "motion": "stretches Ta–O"}, {"frequency_cm-1": 633, "symmetry": "B2g", "relative_intensity": null, "raman_active": true, "kinetic_energy": "O 100%", "motion": "stretches Ta–O"}, {"frequency_cm-1": 648, "symmetry": "B2g", "relative_intensity": null, "raman_active": true, "kinetic_energy": "O 100%", "motion": "stretches Ta–O"}, {"frequency_cm-1": 652, "symmetry": "B1g", "relative_intensity": null, "raman_active": true, "kinetic_energy": "O 100%", "motion": "stretches Ta–O"}, {"frequency_cm-1": 893, "symmetry": "B3g", "relative_intensity": null, "raman_active": true, "kinetic_energy": "O 97%", "motion": "stretches Ta–O"}, {"frequency_cm-1": 902, "symmetry": "B1g", "relative_intensity": null, "raman_active": true, "kinetic_energy": "O 100%", "motion": "stretches Ta–O"}, {"frequency_cm-1": 940, "symmetry": "B2g", "relative_intensity": null, "raman_active": true, "kinetic_energy": "O 100%", "motion": "stretches Ta–O"}]}}, "structure": {"cell": {"a": 7.47, "b": 7.589, "c": 7.639}, "sites": [["Li", "4c", 0, 0.0142, 0.25], ["Li", "4c", 0, 0.4582, 0.25], ["Ta", "8d", 0.25, 0.25, 0], ["O", "8e", 0.3195, 0, 0], ["O", "8f", 0, 0.1841, 0.5613], ["O", "8g", 0.1832, 0.2344, 0.25]], "relaxed_in": "r²SCAN", "starting_structure": "a guess, made by putting other elements into another crystal's structure, and relaxing or resizing it with learned potentials"}, "ground_state": {"method": "r²SCAN", "program": "dft", "energy_above_hull_meV_per_atom": 51, "magnetic_order": "none"}, "notes_on_the_results": {"notes": ["The second strongest line, at 580 cm⁻¹, is 85% as strong as the strongest, so a small error could make them change places. No line or strength counts as a value, since the structure is unstable.", "The Born charges, as means over directions and each element's atoms, are 1.15 for Li, 7.87 for Ta and −3.01 for O. A line's dipole needn't follow from the mean Born charges, since their principal values run from −6.01 to −1.47 for O.", "An imaginary frequency means that in r²SCAN the crystal would distort along that vibration. Moving the atoms along the vibration at 148i cm⁻¹ would lower the space group to P2_1/m.", "The remaining notes are on the crystal's structure and ground state.", "The crystal lies 51 meV per atom above another structure of this formula, a measured one (COD 2101846) in space group R3c."]}, "run_times": {"this_property": ["r²SCAN DFPT Γ-point phonons, permittivity and Born charges with their ground state (20 atoms, 36 k-points, further k-points of its own for the field's response): 60 s on 16 vCPUs (Intel Xeon)."]}}